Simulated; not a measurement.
{"formula": "Ti2TeSe6", "space_group": "C2/m", "property": "electronic permittivity and Born charges", "method": {"name": "HSE06 perturbation theory, with the ions held, on the structure from r²SCAN+rVV10", "program": "dft", "known_error": "In our tests of HSE06 on 19 crystals without moments, the electronic permittivity was typically 2% from the measured one, and at worst 35% too low."}, "caution": "Some of these results are doubtful; see the notes after them.", "values": {"electronic_permittivity": null, "refractive_index": null, "principal_refractive_indices": null, "birefringence": null, "reflectance_below_the_gap": null, "electronic_polarisability_Å3_per_formula_unit": null, "electronic_permittivity_tensor": null, "born_charges_e": null}, "structure": {"cell": {"a": 16.491, "b": 3.671, "c": 7.564, "beta": 104.19}, "sites": [["Ti", "4i", 0.3268, 0, 0.6551], ["Te", "2a", 0, 0, 0], ["Se", "4i", 0.1716, 0, 0.1033], ["Se", "4i", 0.1694, 0, 0.5819], ["Se", "4i", 0.4891, 0, 0.7245]], "relaxed_in": "r²SCAN+rVV10", "starting_structure": "a calculated one from the Alexandria database"}, "ground_state": {"method": "r²SCAN+rVV10", "program": "dft", "energy_above_hull_meV_per_atom": 30, "magnetic_order": "none"}, "notes_on_the_results": {"notes": ["The numbers that follow are only as calculated, and are too unsure to count as results. The response to a field didn't converge with the k-points of our usual mesh, and no finer one was run.", "Electronic permittivity ε∞, with the ions held: 17.66 along b, and from 6.45 to 21.81 in the plane of a and c, with a mean of 15.31. Well below the gap and above the vibrations, the mean gives a refractive index of 3.913, and the birefringence is 2.130. Light that passes straight through the layers has indices of 4.203 and 4.667, which differ by 0.464.", "Born charges in e, as means over directions: Ti +6.15 (principal values +0.94, +7.87 and +9.63), Te +6.76 (principal values +1.59, +9.17 and +9.54), Se1 −3.09 (principal values −4.79, −3.92 and −0.56), Se2 −3.19 (principal values −4.89, −4.10 and −0.57), Se3 −3.25 (principal values −4.71, −4.43 and −0.61).", "Where the gap without exact exchange is narrow or closed, as it is here, HSE06's electronic permittivity can be far off.", "Spin–orbit coupling closes the gap in r²SCAN+rVV10, so these values, which leave it out, may be far off.", "The structure's stability wasn't tested in HSE06. In r²SCAN+rVV10 a vibration at Γ is imaginary, at 26i cm⁻¹.", "The remaining notes are on the crystal's structure and ground state.", "In r²SCAN+rVV10, a gap as narrow as this crystal's is often half the real one, or less."]}, "run_times": {"this_property": ["HSE06 single point (9 atoms, 36 k-points): 25 s on 16 vCPUs (Intel Xeon).", "HSE06 DFPT permittivity and Born charges with their ground state (9 atoms, 36 k-points): 30 min on 16 vCPUs (Intel Xeon).", "Together these used 8.1 vCPU-hours."]}}